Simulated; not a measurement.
{"formula": "C13H9FO3", "space_group": "P-1", "property": "orbital make-up of the electronic states", "method": {"name": "r²SCAN+rVV10, with Löwdin's projections of the states", "program": "our DFT code", "known_error": "In our tests on 61 crystals, our DFT code and VASP agreed within 0.05 eV on a centre and 1 point on a share nine times in ten, but another choice of orbitals often changes a share by 10 to 60% of itself, and typically moves a centre by 0.1 eV, or by 0.3 for an early metal's d and 0.7 for a metal's p."}, "notes": ["Our DFT code projects the states on free atoms' orbitals, made orthogonal by Löwdin's method, and our own script averages over energy, so counts and shares are approximate.", "A shell's centre is the mean energy of the middle 80% of its filled states, over all its element's atoms, and its marks are the means around their 10% and 90% points. Its count includes its share of the bonds, so a formally empty shell has one too.", "Energies are from the valence-band top, and states are counted down to −12 eV. A shell may have gaps between its marks, so its centre is a mean and needn't be a level. Weight in a distant band can pull a mark far out, and the centre too.", "The shares of the highest filled and the lowest empty state are means over any states that are degenerate with them. Those within 0.3 eV can differ, since a flatter band nearby can outweigh that state.", "The rest of the states lies in shells that aren't named, such as most elements' outer s, or in no orbital, as between the atoms.", "The remaining notes are on the crystal's structure and ground state.", "In a crystal of molecules, the gap in r²SCAN+rVV10 was typically 35 to 45% narrower than by G₀W₀ in our tests."], "caution": "Some of these results are doubtful; see the notes after them.", "values": {"filled_shells": {"C 2p": {"electrons_per_atom": 2.7, "centre_eV": -5.0, "lower_mark_eV": -9.8, "upper_mark_eV": -0.9}, "H 1s": {"electrons_per_atom": 0.7, "centre_eV": -6.15, "lower_mark_eV": -10.3, "upper_mark_eV": -3.2}, "O 2p": {"electrons_per_atom": 4.6, "centre_eV": -4.59, "lower_mark_eV": -9.3, "upper_mark_eV": -1.4}, "F 2p": {"electrons_per_atom": 5.3, "centre_eV": -5.96, "lower_mark_eV": -9.0, "upper_mark_eV": -3.2}}, "shares_within_0.3_eV_of_the_valence_band_top_percent": {"C 2p": 72, "O 2p": 22, "F 2p": 4, "the rest": 1}, "shares_within_0.3_eV_of_the_conduction_band_bottom_percent": {"C 2p": 76, "O 2p": 19, "the rest": 4}, "shares_of_the_highest_filled_state_percent": {"C 2p": 73, "O 2p": 22, "F 2p": 3, "the rest": 1}, "shares_of_the_lowest_empty_state_percent": {"C 2p": 73, "O 2p": 20, "the rest": 6}}, "structure": {"cell": {"a": 5.707, "b": 7.746, "c": 11.906, "alpha": 91.19, "beta": 97.84, "gamma": 104.77}, "sites": [["C", "2i", 0.014, 0.3426, 0.3224], ["C", "2i", 0.0919, 0.6543, 0.2864], ["C", "2i", 0.0973, 0.3295, 0.6548], ["C", "2i", 0.1497, 0.4906, 0.2756], ["C", "2i", 0.1815, 0.6444, 0.6216], ["C", "2i", 0.2291, 0.6969, 0.0554], ["C", "2i", 0.2346, 0.4789, 0.6104], ["C", "2i", 0.2789, 0.1134, 0.9237], ["C", "2i", 0.3196, 0.8015, 0.57], ["C", "2i", 0.3474, 0.7945, 0.1557], ["C", "2i", 0.3585, 0.6912, 0.9653], ["C", "2i", 0.3979, 0.2136, 0.0219], ["C", "2i", 0.4093, 0.1095, 0.8337], ["H", "2i", 0.0612, 0.2161, 0.3169], ["H", "2i", 0.0365, 0.6284, 0.0479], ["H", "2i", 0.0889, 0.039, 0.9171], ["H", "2i", 0.1316, 0.1996, 0.6434], ["H", "2i", 0.2998, 0.4798, 0.2319], ["H", "2i", 0.2716, 0.6186, 0.8854], ["H", "2i", 0.3239, 0.0321, 0.7553], ["H", "2i", 0.3817, 0.4661, 0.5652], ["H", "2i", 0.4075, 0.1091, 0.5104], ["O", "2i", 0.2205, 0.8078, 0.2454], ["O", "2i", 0.2626, 0.9454, 0.5692], ["O", "2i", 0.4927, 0.2224, 0.4755], ["F", "2i", 0.2723, 0.2164, 0.1104]], "relaxed_in": "r²SCAN+rVV10", "starting_structure": "a measured one from the Crystallography Open Database"}, "ground_state": {"method": "r²SCAN+rVV10", "program": "our DFT code", "energy_above_hull_meV_per_atom": 236, "magnetic_order": "none"}, "notes_on_the_results": {"notes": ["What a shell has below the lowest energy that is counted, as in the 2s bands of N, O and F, is left out, so its count can be short. That limit may run through a band here, so the marks and centres of H 1s may depend on it."]}, "run_times": {"this_property": ["Our DFT code, r²SCAN+rVV10 single point with density of states (52 atoms, 60 k-points, 400-point k-mesh for the density of states): 1.9 min on 16 vCPUs (AMD EPYC)."]}}